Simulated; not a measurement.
{"step": "CH2OH* → HCHO* + H*", "face": "C54-TiSi₂(131)", "about": "Part of a network of reactions for the thermal atomic layer deposition of TiSi2 on itself. The slab was cut from the crystal at rev-vdW-DF2's lattice (a = 4.805, b = 8.267, c = 8.541 Å), and is 7.5 Å thick, with its lowest 50% of atoms held and Si and Ti outermost. In rev-vdW-DF2 its surface energy is 10% above that of the lowest face that was tried, (111), at chemical potentials midway between those of the film's equilibria with its two neighbouring solids. In rev-vdW-DF2's tests of this slab with Cl, CO and an adatom, a finer k-mesh than the energies' moved an energy of adsorption by up to 0.01 eV (0.8%), a wider cell (where the site was the same) by 0.008 eV (0.5%), and more held layers by 0.01 eV (0.7%), where the percentages are of those energies' mean size. By rev-vdW-DF2's static energies this ending would take up more Si even at the film's Si-poor limit, so a lone fragment here binds to a face that would probably be partly covered. The film is taken to be this form of the crystal, though it may grow in another, or be amorphous.", "method": "Plane-wave PAW DFT in our DFT code. rev-vdW-DF2 made the structures and vibrations, from starts that learned potentials proposed, and r²SCAN+rVV10, optB88-vdW and RPBE are single points on those structures. optB88-vdW is close kin to rev-vdW-DF2, so their agreement shows little, and RPBE has no dispersion, so it binds large fragments too weakly. A star marks what is adsorbed. Each fragment is alone in its cell on a clean face, where a film that grows is crowded and rough. Energies are electronic, with no zero-point energy unless they say so. The slab is Ti24Si48, with its lowest 36 atoms held, in a cell of 1.11 nm² by 22.5 Å, with a dipole correction. Its k-mesh is 2×2 shifted for structures and 3×3 shifted for energies, which are extrapolated from a Gaussian smearing of 0.2 eV. Each energy had a search for lower electronic states. rev-vdW-DF2's also tested for a magnet, and the other methods have spin only where it found one. Wavenumbers are with the slab held still, so by the reduced mass the stretch of a bond to one of its atoms is too low, by up to about half where that atom is much the lighter. Reactants and products are each at their lowest found, and apart, from runs that aren't among those timed here. Atoms count as bonded within 1.22 times the sum of their covalent radii plus 0.1 Å, and hollows of different stacking aren't told apart.", "search": "The learned potential PET-MAD began 18 scans and 40 guesses with the bonds half made, and refined the lowest, which it also tried at 24 other places. Another learned potential climbed from 32 copies of the lowest tops. DFT tried 2 of the lowest paths, and a lower one may exist. Moves between sites and conformers are taken to be faster than the step. One calculator jumped between all these structures, which is the likely cause of any warning on its trajectory's energy.", "known_errors": ["Against 15 barriers of small molecules on Ru, Rh, Ir and NiAl, derived from measurements (three are those of functionals that match molecular beams, one of them RPBE), the mean absolute error was 0.41 eV (46% of the mean size) in rev-vdW-DF2, 0.50 (55%) in r²SCAN+rVV10, 0.35 (39%) in optB88-vdW and 0.16 (18%) in RPBE. On average rev-vdW-DF2 put the 7 from the gas 0.56 eV (77%) too low, the 5 splittings on the surface 0.29 eV (31%) too low and the 3 recombinations 0.28 eV (22%) too high. In rev-vdW-DF2, 29 differences between them of over 0.2 eV (0.87 on average) were 58% off, and 86% had the right sign. So rev-vdW-DF2 missed our pass mark (0.2 eV and 25%, with differences under 50% off and 85% right in sign). RPBE met it. Trends between faces are barely tested. No measured case had a halogen, a precursor or a large ligand, or was on Mo or a silicide.", "A random 162 steps were searched again on PET-MAD alone, about three times as hard and from another seed. In rev-vdW-DF2 its top was over 0.1 eV lower (about 14% of a typical barrier) in 24, and that much higher in 11. Only 10 of the lower ones were converged saddles that lead to the products, and those were at most 0.5 eV lower.", "As a test of the program alone, VASP made r²SCAN+rVV10 single points on the same structures for 1099 steps of smaller fragments without spin. Its barriers differed from our DFT code's by a mean 0.004 eV (0.6% of their mean size), and by at most 0.03."], "outcome": "The top is a saddle that was converged on DFT's forces, with a negative curvature along its mode. DFT relaxations from its two sides gave the structures before and after it. Those could stop at 0.05 eV/Å, so either may be a shelf and no true minimum.", "top_above_the_reactants_eV": {"rev-vdW-DF2": 0.49, "r²SCAN+rVV10": 0.55, "optB88-vdW": 0.51, "RPBE": 0.54, "range": "0.06 eV, 11% of their mean size (0.06 eV without RPBE)"}, "reaction_energy_eV": {"rev-vdW-DF2": -0.66, "r²SCAN+rVV10": -0.58, "optB88-vdW": -0.7, "RPBE": -0.59, "range": "0.12 eV, 19% of their mean size (0.12 eV without RPBE)", "signs": "agree"}, "rates": {"about": "By transition-state theory, at kT/h over the highest in free energy of the top and the two sides, with no tunnelling, diffusion or count of equivalent paths. Where two fragments meet, a constant is per site, and is to be multiplied by both coverages. The adsorbate's atoms vibrate harmonically on a rigid slab, with imaginary modes and those under 50 cm⁻¹ raised to that, which understates the entropy of what is loosely bound.", "°C": [200, 300, 400], "forward": {"rev-vdW-DF2_zero_point_change_to_the_top_eV": -0.17, "rev-vdW-DF2_prefactor_over_the_top_at_300_°C_per_s": "1.5e+12", "log10_rate_constant_per_s": {"rev-vdW-DF2": [8.7, 9.3, 9.8], "r²SCAN+rVV10": [8.1, 8.8, 9.3], "optB88-vdW": [8.4, 9.1, 9.6], "RPBE": [8.1, 8.9, 9.4], "range": [0.6, 0.5, 0.5], "range_without_RPBE": [0.6, 0.5, 0.5]}}, "backward": {"rev-vdW-DF2_zero_point_change_to_the_top_eV": -0.03, "rev-vdW-DF2_prefactor_over_the_top_at_300_°C_per_s": "5.5e+12", "log10_rate_constant_per_s": {"rev-vdW-DF2": [0.8, 2.9, 4.4], "r²SCAN+rVV10": [1.0, 3.1, 4.5], "optB88-vdW": [0.1, 2.4, 3.9], "RPBE": [1.0, 3.1, 4.6], "range": [0.9, 0.7, 0.7], "range_without_RPBE": [0.9, 0.7, 0.6]}}}, "in_rev-vdW-DF2": {"apart": {"CH2OH*": "C to 1 Si; O to 1 Ti", "HCHO*": "C to 1 Si; O to 1 Ti", "H*": "H to 2 Ti"}, "along_the_path": {"before": {"eV_against_the_top_on_the_structures_mesh": -0.48, "parting_O4–H5_Å": 0.98, "bonded": "C to 1 Si; O to 1 Ti"}, "top": {"eV_against_the_top_on_the_structures_mesh": 0.0, "parting_O4–H5_Å": 1.35, "bonded": "C to 1 Si; O to 1 Ti; H to 1 Si and 1 Ti"}, "after": {"eV_against_the_top_on_the_structures_mesh": -0.58, "parting_O4–H5_Å": 2.21, "bonded": "C to 1 Si; O to 1 Ti; H to 1 Si and 1 Ti"}}, "at_the_top": {"bonds_to_the_slab_Å": {"C1–Si(s)": [1.96], "O4–Ti(s)": [2.01], "H5–Si(s)": [1.79], "H5–Ti(s)": [1.97]}, "own_bonds_Å": {"C1–H2": 1.1, "C1–H3": 1.1, "C1–O4": 1.44}, "bader_charge_e": -1.06, "bader_charges_e": {"C1": -0.14, "H2": 0.05, "H3": 0.02, "O4": -1.01, "H5": 0.03}, "work_function_eV": {"clean": 4.38, "with_it": 4.38}, "d_band_centre_of_the_bonded_atoms_when_clean_eV": 0.95, "largest_move_of_a_slab_atom_Å": 0.2, "wavenumbers_cm-1": "1089i 167 203 296 415 512 704 908 927 1117 1178 1192 1393 2916 2985", "structure_Å": "C1 0.00 0.00 1.84; H2 0.20 0.91 2.43; H3 -0.77 -0.60 2.35; O4 1.23 -0.74 1.76; H5 0.86 -1.72 0.92; Si(s) -0.49 0.58 0.04; Ti(s) 2.23 -0.63 0.02; Si(s) 0.69 -2.63 -0.61"}}, "run_times": ["a search for a fragment's poses with the learned potential PET-MAD (77 atoms): 266 s on 16 vCPUs (Intel Xeon).", "a search for a step's saddles with the learned potential PET-MAD (77 atoms): 470 s on 16 vCPUs (AMD EPYC).", "rev-vdW-DF2 search for a saddle and its ends in our DFT code, with the learned potential PET-MAD choosing the steps (77 atoms): 601 s on 16 vCPUs (Intel Xeon).", "rev-vdW-DF2 relaxation of a slab in our DFT code (72 atoms): 31 s on 16 vCPUs (AMD EPYC).", "rev-vdW-DF2 single point on a slab in our DFT code, with a search for lower electronic states, 3 runs (72 to 77 atoms): 17 to 336 s each on 16 vCPUs (AMD EPYC, Intel Xeon).", "r²SCAN+rVV10 single point on a slab in our DFT code, with a search for lower electronic states, 2 runs (72 to 77 atoms): 97 to 326 s each on 16 vCPUs (AMD EPYC, Intel Xeon).", "optB88-vdW single point on a slab in our DFT code, with a search for lower electronic states, 2 runs (72 to 77 atoms): 41 to 60 s each on 16 vCPUs (AMD EPYC).", "RPBE single point on a slab in our DFT code, with a search for lower electronic states, 2 runs (72 to 77 atoms): 24 to 38 s each on 16 vCPUs (AMD EPYC, Intel Xeon).", "searches for saddles and their ends with a learned potential, and not DFT (77 atoms): 17 s on one shared H100.", "rev-vdW-DF2 force constants of an adsorbate by finite differences in our DFT code (77 atoms): 480 s on 16 vCPUs (AMD EPYC)."]}